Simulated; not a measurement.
{"material": "amorphous SiO₂/largely crystalline HfO₂ with an oxide layer of 75% Ac and 25% Sr", "family": "dipole layers between amorphous silica and largely crystalline hafnia", "design": {"dopant": "Ac", "codopant": "Sr", "share": 25}, "added_cations_1e14_per_cm2": {"Ac": 5.44, "Sr": 1.81}, "method": "Learned potentials made this structure. NEP89 quenched the two films, and PET-MAD relaxed them, and then, with every mass set to 25 u, melted the middle of the stack at 5000 K, held it at 3200 K for 4.5 ps, cooled it to 1400 K in 9 ps and then to 100 K, and relaxed it. r²SCAN at 500 eV (PAW, Γ point, dipole correction) then relaxed it for up to 12 steps, towards 0.12 eV/Å. Atoms tagged 0 stayed where the potentials put them, and those tagged 2 moved as one body. The undoped stacks' and crystalline oxides' values were calculated beforehand in the DFT code, with the same PAW files. A threshold shift is the vacuum step of a blank, which is the same stack with a layer of HfO₂, less this stack's.", "check_against_measurements": "This method missed its check: for six elements, differences between mean shifts were 0.32 V off, where 0.25 was allowed and predicting no change gives 0.44. That supports a large change's direction, and not its size. The other quantities are unchecked. No measured shift was compared for Ac. Measured with Sr alone, in other stacks: the most negative of five caps of unknown dose (Kirsch et al., Applied Physics Letters, 2008), whose shifts were 0.25 to 0.6 V in size (Sivasubramani et al., VLSI Symposium 2007).", "limits": "There is no silicon channel, gate metal or fixed charge, and the layer was put at the interface by hand. The potentials have no explicit long-range electrostatics. PET-MAD's energies favour large dipoles more than r²SCAN's do, so it probably exaggerates differences between layers. The slab's free faces can set its gap. The melt's height is fixed by an assumed volume for each oxide, which the added thickness mostly repeats.", "note": "This is one small glass. Its step scatters from glass to glass by 0.6 to 1.2 V, depending on the layer, so only the mean of many is a prediction. A state's shares are as the DFT code divides it among the atoms, and another division would give other shares.", "zero_of_the_shifts": "The blank only adds HfO₂ to HfO₂, which should shift nothing, yet its vacuum step lies 0.26 ± 0.05 V from that of the stack with no layer, for an unknown cause. So the zero of these shifts is unsure by about that much, and those from the blank were mostly more negative than the measured ones.", "threshold_shift_of_all_cells_V": {"mean": -0.721, "standard_error": 0.079, "cells": 128, "mean_from_the_stack_with_no_layer": -0.456}, "r2SCAN": {"vacuum_step_hafnia_less_silica_eV": -0.833, "slab_gap_eV": 4.362, "highest_filled_state_shares": {"O": 0.92, "Si": 0.0, "Hf": 0.03, "Ac": 0.04, "Sr": 0.0}, "lowest_empty_state_shares": {"O": 0.64, "Si": 0.12, "Hf": 0.07, "Ac": 0.13, "Sr": 0.04}, "threshold_shift_V": -0.443, "largest_force_left_eV_per_angstrom": 1.092, "dopants": {"Ac": {"effective_coordination_number": 5.52, "oxygen_bond_angstrom": 2.519, "share_of_its_oxygens_on_Si": 0.34, "share_of_its_oxygens_on_Hf": 0.69}, "Sr": {"effective_coordination_number": 4.88, "oxygen_bond_angstrom": 2.499, "share_of_its_oxygens_on_Si": 0.6, "share_of_its_oxygens_on_Hf": 0.4}}, "Si_O_Si_bridges": 44, "oxygens_on_one_Si": 8, "O_O_bonds": 0}, "structure_from_the_learned_potentials": {"cell_angstrom": [10.5, 10.5, 30.0], "elements": "O O O O O O Si O Si Si Si O O O O O Si Si Si O O O O O O Si Si Si O O O Si O O O O Si O O O O Si O O O O Si Si O O Si Si O O Si O O O O O Si Si Si Si O O O Si O O O Si O O Hf O O Hf Hf Hf O O O Hf O O O O Hf O O O Hf O O Hf O O O O Hf O Hf O O Hf O O O O O O Hf Hf Hf O Hf Hf O O O Hf Hf O Hf O O O Hf O Hf O O O O O O O O Hf Hf O O Hf O O Ac O Ac Ac O Ac Ac Sr Ac O Sr O O O O O O", "tags": "0100011001001011101011011001110111101000011011110111000011000001101010102222111211211221221221212221112212222111221111111222111212112121212222111111111111111111111", "positions_angstrom": [[2.609, 7.785, 8.398], [4.074, 4.802, 11.896], [5.663, 5.964, 8.615], [4.306, 8.141, 6.45], [8.296, 1.01, 6.286], [7.854, 9.403, 12.556], [7.112, 8.69, 13.795], [8.242, 5.737, 7.61], [5.286, 4.387, 8.549], [9.455, 6.744, 13.574], [10.488, 8.053, 6.564], [6.395, 3.799, 7.54], [5.397, 2.593, 12.3], [2.153, 3.563, 5.83], [5.335, 3.61, 9.933], [1.286, 9.976, 9.453], [2.531, 4.019, 11.802], [8.825, 5.439, 6.124], [1.273, 8.35, 9.168], [3.838, 4.085, 7.887], [4.637, 0.838, 10.389], [1.51, 4.426, 10.535], [0.274, 1.742, 6.12], [6.972, 4.666, 11.583], [1.804, 9.557, 12.318], [6.728, 1.001, 6.617], [0.624, 3.317, 6.364], [2.484, 10.368, 13.549], [7.824, 6.571, 9.938], [10.352, 8.003, 13.037], [6.477, 1.127, 8.245], [5.761, 0.239, 9.396], [2.946, 2.503, 11.344], [6.993, 10.377, 10.382], [0.634, 8.6, 16.335], [6.797, 8.0, 7.634], [0.384, 3.679, 9.576], [1.538, 8.068, 6.046], [9.853, 0.628, 8.314], [2.889, 5.972, 6.375], [6.051, 10.086, 6.193], [1.247, 8.019, 12.165], [0.418, 2.116, 10.093], [4.785, 4.361, 5.47], [3.838, 0.646, 12.997], [9.4, 4.319, 10.13], [4.19, 1.581, 11.726], [0.074, 0.547, 9.726], [9.567, 6.902, 5.826], [9.586, 0.007, 10.887], [8.093, 0.175, 11.559], [8.337, 5.36, 10.885], [9.976, 4.324, 5.794], [4.895, 9.647, 8.514], [7.15, 6.618, 8.427], [6.222, 2.207, 5.633], [2.231, 6.93, 12.737], [0.989, 7.69, 10.603], [7.487, 4.775, 5.361], [0.604, 3.731, 7.918], [3.409, 4.463, 6.353], [5.507, 8.925, 7.196], [6.265, 3.812, 5.919], [5.477, 4.019, 11.473], [1.444, 0.843, 14.3], [0.049, 7.833, 8.216], [5.634, 8.131, 13.639], [2.859, 7.511, 6.814], [9.123, 5.801, 12.237], [9.984, 9.557, 6.215], [8.049, 1.508, 12.452], [9.77, 0.587, 6.707], [8.906, 3.554, 22.625], [1.913, 8.805, 22.632], [7.157, 10.218, 23.11], [3.657, 1.159, 24.639], [1.95, 9.646, 18.764], [5.277, 8.895, 20.539], [0.209, 0.478, 18.931], [5.408, 2.306, 24.213], [4.347, 2.552, 19.371], [10.482, 1.102, 17.09], [3.662, 8.85, 24.59], [2.416, 9.406, 16.639], [7.495, 1.276, 17.334], [1.91, 6.083, 22.822], [7.159, 6.409, 24.635], [3.199, 0.757, 17.087], [7.158, 4.968, 23.109], [1.909, 3.555, 22.628], [7.182, 9.946, 20.984], [5.412, 3.552, 22.626], [3.658, 10.218, 23.114], [3.621, 10.187, 20.889], [8.908, 8.803, 22.629], [8.824, 8.693, 20.52], [0.16, 6.409, 24.637], [5.407, 0.831, 22.825], [7.159, 1.16, 24.635], [0.155, 9.619, 20.786], [8.876, 3.511, 20.536], [3.21, 4.419, 17.306], [8.908, 2.306, 24.21], [3.66, 3.601, 24.584], [3.821, 4.795, 21.018], [1.911, 7.554, 24.215], [1.909, 0.833, 22.824], [0.158, 1.161, 24.637], [3.66, 6.407, 24.635], [1.831, 3.954, 13.238], [9.145, 6.907, 19.916], [6.62, 7.79, 19.513], [0.159, 10.22, 23.113], [3.659, 4.968, 23.109], [3.467, 0.834, 19.121], [7.166, 9.75, 15.061], [7.548, 5.989, 19.089], [5.454, 3.787, 20.472], [5.459, 6.131, 15.982], [7.988, 6.807, 17.329], [9.31, 1.802, 19.542], [5.409, 7.555, 24.211], [1.909, 2.306, 24.213], [0.158, 8.851, 24.588], [8.97, 2.831, 16.974], [8.824, 9.816, 18.85], [5.778, 4.919, 18.776], [8.908, 0.83, 22.822], [2.001, 8.321, 20.363], [5.407, 8.803, 22.626], [5.236, 4.413, 16.813], [7.262, 4.874, 20.96], [5.409, 6.08, 22.82], [8.703, 4.322, 18.666], [7.156, 8.852, 24.585], [0.03, 4.506, 20.94], [7.159, 3.602, 24.587], [10.122, 5.803, 14.662], [0.156, 3.602, 24.584], [0.158, 4.97, 23.11], [8.909, 7.555, 24.214], [8.91, 6.082, 22.823], [9.007, 2.254, 15.048], [7.313, 0.766, 19.208], [3.83, 7.612, 20.321], [1.686, 1.766, 19.429], [3.81, 6.88, 14.374], [3.767, 8.074, 16.833], [10.34, 6.418, 17.09], [6.167, 8.311, 16.96], [4.622, 3.079, 15.395], [2.039, 4.4, 19.591], [2.165, 2.819, 15.817], [9.788, 10.287, 15.09], [6.572, 1.824, 14.76], [0.204, 3.949, 16.893], [9.896, 3.325, 13.086], [6.964, 2.343, 20.378], [8.122, 7.453, 14.199], [3.016, 9.3, 14.646], [5.448, 10.26, 18.927], [1.341, 6.848, 19.302], [7.154, 3.662, 16.365]]}, "structure_after_r2SCAN": {"cell_angstrom": [10.5, 10.5, 30.0], "elements": "O O O O O O Si O Si Si Si O O O O O Si Si Si O O O O O O Si Si Si O O O Si O O O O Si O O O O Si O O O O Si Si O O Si Si O O Si O O O O O Si Si Si Si O O O Si O O O Si O O Hf O O Hf Hf Hf O O O Hf O O O O Hf O O O Hf O O Hf O O O O Hf O Hf O O Hf O O O O O O Hf Hf Hf O Hf Hf O O O Hf Hf O Hf O O O Hf O Hf O O O O O O O O Hf Hf O O Hf O O Ac O Ac Ac O Ac Ac Sr Ac O Sr O O O O O O", "tags": "0100011001001011101011011001110111101000011011110111000011000001101010102222111211211221221221212221112212222111221111111222111212112121212222111111111111111111111", "positions_angstrom": [[2.609, 7.785, 8.398], [4.248, 4.729, 11.823], [5.663, 5.964, 8.615], [4.306, 8.141, 6.45], [8.296, 1.01, 6.286], [8.018, 8.925, 12.259], [7.3, 8.314, 13.566], [8.242, 5.737, 7.61], [5.286, 4.387, 8.549], [9.768, 6.711, 13.485], [10.488, 8.053, 6.564], [6.395, 3.799, 7.54], [5.546, 2.571, 12.294], [2.153, 3.563, 5.83], [5.44, 3.565, 9.893], [1.339, 9.96, 9.39], [2.715, 3.919, 11.765], [8.825, 5.439, 6.124], [1.281, 8.34, 9.155], [3.838, 4.085, 7.887], [4.909, 0.764, 10.453], [1.647, 4.31, 10.542], [0.274, 1.742, 6.12], [7.142, 4.604, 11.548], [2.247, 9.294, 12.122], [6.728, 1.001, 6.617], [0.624, 3.317, 6.364], [2.944, 9.931, 13.433], [7.865, 6.54, 9.918], [10.676, 7.991, 13.027], [6.477, 1.127, 8.245], [5.88, 0.129, 9.364], [3.116, 2.38, 11.346], [7.146, 9.976, 10.096], [1.103, 8.192, 16.223], [6.797, 8.0, 7.634], [0.462, 3.633, 9.59], [1.538, 8.068, 6.046], [9.853, 0.628, 8.314], [2.889, 5.972, 6.375], [6.051, 10.086, 6.193], [1.515, 7.831, 12.06], [0.497, 2.063, 10.059], [4.785, 4.361, 5.47], [4.139, 0.468, 12.963], [9.519, 4.33, 10.069], [4.396, 1.512, 11.747], [0.125, 0.512, 9.699], [9.567, 6.902, 5.826], [9.682, -0.125, 10.831], [8.132, -0.203, 11.369], [8.472, 5.349, 10.853], [9.976, 4.324, 5.794], [4.895, 9.647, 8.514], [7.15, 6.618, 8.427], [6.222, 2.207, 5.633], [2.382, 6.626, 12.549], [1.02, 7.614, 10.548], [7.487, 4.775, 5.361], [0.604, 3.731, 7.918], [3.409, 4.463, 6.353], [5.507, 8.925, 7.196], [6.265, 3.812, 5.919], [5.662, 3.95, 11.428], [1.91, 0.184, 14.417], [0.049, 7.833, 8.216], [6.023, 7.444, 13.345], [2.859, 7.511, 6.814], [9.306, 5.831, 12.166], [9.984, 9.557, 6.215], [7.753, 1.05, 12.252], [9.77, 0.587, 6.707], [9.515, 2.777, 22.408], [2.522, 8.028, 22.415], [7.765, 9.442, 22.893], [4.265, 0.382, 24.422], [2.554, 9.019, 18.529], [5.897, 8.179, 20.309], [0.784, -0.182, 18.716], [6.017, 1.529, 23.996], [4.9, 1.898, 19.152], [10.945, 0.766, 17.016], [4.27, 8.073, 24.373], [2.946, 8.898, 16.337], [8.148, 0.653, 17.206], [2.518, 5.306, 22.605], [7.768, 5.632, 24.417], [3.785, 0.176, 16.892], [7.767, 4.192, 22.892], [2.518, 2.778, 22.411], [7.806, 9.208, 20.778], [6.02, 2.775, 22.409], [4.266, 9.441, 22.896], [4.224, 9.474, 20.681], [9.517, 8.026, 22.411], [9.435, 7.951, 20.263], [0.768, 5.632, 24.42], [6.015, 0.054, 22.608], [7.767, 0.383, 24.418], [0.762, 8.879, 20.576], [9.462, 2.745, 20.341], [3.568, 3.914, 17.2], [9.516, 1.529, 23.993], [4.268, 2.824, 24.367], [4.466, 4.1, 20.85], [2.519, 6.777, 23.997], [2.517, 0.056, 22.607], [0.766, 0.384, 24.42], [4.269, 5.63, 24.418], [2.18, 3.844, 13.273], [9.774, 6.192, 19.571], [7.261, 7.043, 19.354], [0.767, 9.443, 22.896], [4.267, 4.192, 22.891], [4.048, 0.163, 18.922], [7.146, 9.353, 14.799], [8.129, 5.254, 18.843], [6.062, 3.083, 20.241], [5.846, 5.538, 15.749], [8.504, 6.043, 17.08], [9.915, 0.88, 19.739], [6.018, 6.778, 23.993], [2.517, 1.529, 23.995], [0.766, 8.074, 24.371], [9.341, 2.301, 16.658], [9.444, 9.064, 18.584], [6.316, 4.269, 18.59], [9.517, 0.053, 22.605], [2.628, 7.696, 20.134], [6.015, 8.026, 22.408], [5.601, 3.872, 16.655], [7.873, 4.147, 20.741], [6.018, 5.304, 22.603], [9.347, 3.541, 18.455], [7.764, 8.075, 24.368], [0.584, 3.791, 20.768], [7.767, 2.826, 24.369], [10.458, 5.745, 14.515], [0.764, 2.825, 24.366], [0.767, 4.193, 22.893], [9.518, 6.778, 23.996], [9.518, 5.305, 22.605], [9.303, 1.652, 14.768], [7.939, 0.038, 19.018], [4.444, 6.931, 20.061], [2.274, 1.083, 19.246], [4.149, 6.261, 14.09], [4.205, 7.493, 16.551], [10.935, 5.926, 16.997], [6.67, 7.62, 16.685], [4.918, 2.676, 15.206], [2.639, 3.73, 19.526], [2.594, 2.253, 15.714], [10.14, 9.844, 15.028], [6.836, 1.33, 14.495], [0.413, 3.521, 16.067], [10.308, 3.59, 13.673], [7.533, 1.642, 20.119], [8.464, 7.36, 14.189], [3.588, 8.759, 14.343], [6.058, 9.55, 18.712], [1.926, 6.211, 19.154], [7.486, 3.075, 16.222]]}, "run_times": ["melt and quench of 2 cells with the learned potential PET-MAD, 64 runs (163 atoms): 2,123 to 6,211 s each on 4 vCPUs (AMD EPYC, Intel Xeon).", "r²SCAN relaxation, 128 runs (163 atoms): 343 to 2,501 s each on 16 vCPUs (AMD EPYC, Intel Xeon).", "HSE06 single point, 4 runs (163 atoms): 776 to 2,224 s each on 16 vCPUs (AMD EPYC, Intel Xeon)."]}